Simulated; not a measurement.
{"material": "amorphous SiO₂/largely crystalline HfO₂ with an oxide layer of 75% P and 25% Zr", "family": "dipole layers between amorphous silica and largely crystalline hafnia", "design": {"dopant": "Zr", "codopant": "P", "share": 75}, "added_cations_1e14_per_cm2": {"P": 5.44, "Zr": 1.81}, "method": "Learned potentials made this structure. NEP89 quenched the two films, and PET-MAD relaxed them, and then, with every mass set to 25 u, melted the middle of the stack at 5000 K, held it at 3200 K for 4.5 ps, cooled it to 1400 K in 9 ps and then to 100 K, and relaxed it. r²SCAN at 500 eV (PAW, Γ point, dipole correction) then relaxed it for up to 12 steps, towards 0.12 eV/Å. Atoms tagged 0 stayed where the potentials put them, and those tagged 2 moved as one body. The undoped stacks' and crystalline oxides' values were calculated beforehand in the DFT code, with the same PAW files. A threshold shift is the vacuum step of a blank, which is the same stack with a layer of HfO₂, less this stack's. In trials with P alone, no chain of bonds joined the silica to the hafnia in 3 of 16 cells. The shift of such a cell is that of two separate faces with the oxide between them, and not of a bonded gate stack.", "check_against_measurements": "This method missed its check: for six elements, differences between mean shifts were 0.32 V off, where 0.25 was allowed and predicting no change gives 0.44. That supports a large change's direction, and not its size. The other quantities are unchecked. No measured shift was compared for P. No measured shift was compared for Zr.", "limits": "There is no silicon channel, gate metal or fixed charge, and the layer was put at the interface by hand. The potentials have no explicit long-range electrostatics. PET-MAD's energies favour large dipoles more than r²SCAN's do, so it probably exaggerates differences between layers. The slab's free faces can set its gap. The melt's height is fixed by an assumed volume for each oxide, which the added thickness mostly repeats.", "note": "This is one small glass. Its step scatters from glass to glass by 0.6 to 1.2 V, depending on the layer, so only the mean of many is a prediction. A state's shares are as the DFT code divides it among the atoms, and another division would give other shares.", "zero_of_the_shifts": "The blank only adds HfO₂ to HfO₂, which should shift nothing, yet its vacuum step lies 0.26 ± 0.05 V from that of the stack with no layer, for an unknown cause. So the zero of these shifts is unsure by about that much, and those from the blank were mostly more negative than the measured ones.", "threshold_shift_of_all_cells_V": {"mean": -0.471, "standard_error": 0.108, "cells": 128, "mean_from_the_stack_with_no_layer": -0.206}, "r2SCAN": {"vacuum_step_hafnia_less_silica_eV": -3.567, "slab_gap_eV": 2.884, "highest_filled_state_shares": {"O": 0.95, "Si": 0.04, "Hf": 0.0, "P": 0.01, "Zr": 0.0}, "lowest_empty_state_shares": {"O": 0.4, "Si": 0.0, "Hf": 0.6, "P": 0.0, "Zr": 0.0}, "threshold_shift_V": 1.182, "largest_force_left_eV_per_angstrom": 0.09, "dopants": {"P": {"effective_coordination_number": 3.94, "oxygen_bond_angstrom": 1.536, "share_of_its_oxygens_on_Si": 0.3, "share_of_its_oxygens_on_Hf": 0.48}, "Zr": {"effective_coordination_number": 4.84, "oxygen_bond_angstrom": 2.045, "share_of_its_oxygens_on_Si": 0.3, "share_of_its_oxygens_on_Hf": 0.2}}, "Si_O_Si_bridges": 43, "oxygens_on_one_Si": 11, "O_O_bonds": 0}, "structure_from_the_learned_potentials": {"cell_angstrom": [10.5, 10.5, 30.0], "elements": "O Si Si Si O O O Si O O O Si Si O Si O Si Si Si O Si O O Si O O O Si Si O O O O O Si O O Si O O Si O O O O Si O O Si O O O O Si O Si O O O Si Si O O Si O O O O O O O O Hf O O Hf O O O O Hf O O Hf Hf O Hf O O O Hf O Hf O O O O O Hf O Hf O O O Hf O O Hf O O Hf Hf O O Hf O O O O Hf Hf O O O O Hf O Hf O O Hf O O O Hf O O O Hf O Hf O O Hf O O O O O O O O P P O O Zr O P P O O O P O O O O Zr O P", "tags": "111000111110010001101110010110011100010110000011001010110000011100100001212122111212211222111112212121112212111121222211221111222212112222221121111111111111111111111111111", "positions_angstrom": [[3.585, 3.614, 12.118], [4.4, 4.712, 11.229], [6.585, 7.152, 9.067], [1.159, 3.825, 5.93], [6.919, 7.622, 5.945], [6.469, 1.469, 6.167], [10.202, 4.174, 9.864], [9.287, 3.626, 11.086], [0.706, 8.482, 14.728], [7.507, 0.604, 13.241], [3.883, 8.873, 11.276], [8.874, 3.632, 6.255], [10.361, 4.846, 8.43], [8.099, 3.281, 15.503], [3.841, 4.795, 5.733], [1.033, 4.197, 7.516], [7.846, 0.888, 6.844], [8.348, 0.965, 9.943], [3.367, 10.034, 10.268], [4.77, 3.497, 5.334], [7.08, 5.529, 11.393], [9.937, 0.725, 10.07], [1.553, 6.195, 15.705], [8.081, 8.376, 6.829], [1.217, 0.791, 8.166], [8.479, 4.832, 11.815], [1.856, 8.238, 7.347], [4.936, 1.086, 14.794], [0.601, 10.398, 9.353], [8.982, 2.022, 6.548], [10.392, 9.069, 8.799], [5.965, 4.361, 11.465], [5.766, 8.059, 10.058], [6.518, 6.818, 12.193], [2.26, 1.358, 7.064], [3.602, 4.779, 7.333], [3.718, 9.927, 8.557], [0.624, 2.661, 13.49], [2.317, 4.683, 5.141], [8.236, 2.489, 10.518], [3.441, 1.996, 12.276], [7.567, 8.204, 8.388], [1.594, 2.268, 5.915], [10.159, 4.002, 5.303], [4.715, 6.122, 5.412], [6.066, 3.047, 6.218], [4.187, 6.319, 11.466], [6.29, 1.377, 15.522], [0.318, 7.854, 7.823], [0.245, 6.421, 8.596], [1.747, 9.942, 10.362], [8.157, 9.908, 6.288], [1.998, 1.907, 13.049], [4.162, 3.597, 8.275], [10.361, 3.111, 12.153], [5.186, 7.788, 11.536], [7.372, 3.883, 5.693], [3.384, 2.216, 7.876], [7.768, 0.681, 8.43], [3.17, 9.232, 7.18], [5.41, 7.195, 6.422], [4.013, 4.184, 9.738], [7.328, 5.945, 9.824], [1.538, 7.852, 15.945], [5.585, 6.609, 7.937], [2.811, 0.039, 6.287], [3.629, 1.062, 10.928], [9.612, 7.793, 6.702], [8.996, 4.578, 7.578], [4.389, 8.449, 6.49], [5.712, 3.369, 7.789], [4.617, 1.444, 13.278], [4.16, 0.023, 24.43], [6.78, 5.4, 20.966], [5.633, 0.024, 23.045], [3.111, 0.105, 20.724], [2.868, 8.781, 24.802], [8.153, 7.023, 22.851], [4.602, 0.027, 19.311], [7.02, 8.68, 21.147], [8.685, 3.586, 17.255], [8.156, 3.524, 22.852], [9.716, 10.199, 18.976], [4.161, 3.524, 24.433], [6.745, 5.277, 23.337], [5.029, 6.614, 19.51], [0.682, 5.192, 19.506], [5.628, 7.025, 23.043], [0.062, 1.774, 24.853], [0.061, 8.775, 24.856], [5.796, 1.753, 19.446], [1.71, 10.499, 19.267], [0.216, 1.472, 18.695], [7.069, 1.806, 21.188], [9.426, 5.242, 20.811], [2.907, 0.025, 22.844], [5.308, 8.773, 24.858], [1.795, 8.753, 21.158], [9.413, 3.524, 24.433], [4.264, 5.307, 21.357], [1.494, 5.278, 23.331], [1.811, 6.934, 19.297], [8.561, 7.462, 16.529], [1.865, 1.834, 21.182], [1.498, 1.776, 23.33], [0.377, 7.027, 23.04], [7.498, 7.639, 18.877], [6.748, 1.774, 23.338], [4.363, 1.854, 20.888], [9.465, 1.702, 17.178], [5.746, 8.885, 19.402], [8.446, 7.051, 20.767], [5.633, 3.525, 23.046], [7.482, 2.948, 18.924], [1.497, 8.776, 23.329], [0.382, 0.026, 23.04], [0.059, 5.276, 24.856], [5.306, 5.275, 24.859], [3.171, 8.173, 15.905], [3.095, 3.438, 20.778], [9.41, 7.025, 24.433], [8.159, 0.018, 22.852], [9.627, 1.6, 20.638], [10.038, 3.493, 19.063], [4.281, 8.705, 20.822], [8.47, 10.403, 20.647], [2.905, 3.526, 22.849], [9.415, 0.022, 24.432], [8.119, 5.277, 24.806], [8.122, 1.776, 24.808], [0.651, 8.763, 19.276], [2.865, 5.28, 24.802], [9.637, 8.594, 20.851], [7.022, 0.029, 19.261], [6.746, 8.775, 23.336], [2.901, 7.034, 22.847], [0.38, 3.527, 23.041], [2.869, 1.777, 24.802], [4.158, 7.026, 24.431], [5.309, 1.774, 24.859], [3.102, 7.09, 20.813], [5.139, 8.738, 17.334], [8.119, 8.774, 24.809], [8.552, 3.28, 20.627], [5.138, 3.991, 19.578], [10.372, 4.705, 16.658], [1.821, 1.872, 17.349], [1.703, 5.262, 21.256], [3.257, 10.39, 17.075], [7.602, 10.344, 10.893], [9.828, 6.067, 14.556], [10.179, 1.688, 14.312], [7.385, 9.858, 12.376], [0.353, 5.238, 15.289], [3.627, 1.804, 15.581], [7.857, 5.434, 17.864], [8.361, 1.278, 15.066], [8.692, 9.848, 15.473], [3.244, 1.517, 17.045], [4.126, 9.287, 16.361], [0.929, 4.075, 14.425], [8.505, 8.86, 12.806], [4.307, 2.111, 17.934], [5.381, 5.318, 20.271], [4.66, 9.931, 15.08], [9.72, 6.851, 18.773], [0.98, 8.426, 17.32], [2.155, 3.946, 19.139], [9.242, 8.244, 14.62], [6.017, 9.181, 12.446], [8.404, 6.843, 17.866]]}, "structure_after_r2SCAN": {"cell_angstrom": [10.5, 10.5, 30.0], "elements": "O Si Si Si O O O Si O O O Si Si O Si O Si Si Si O Si O O Si O O O Si Si O O O O O Si O O Si O O Si O O O O Si O O Si O O O O Si O Si O O O Si Si O O Si O O O O O O O O Hf O O Hf O O O O Hf O O Hf Hf O Hf O O O Hf O Hf O O O O O Hf O Hf O O O Hf O O Hf O O Hf Hf O O Hf O O O O Hf Hf O O O O Hf O Hf O O Hf O O O Hf O O O Hf O Hf O O Hf O O O O O O O O P P O O Zr O P P O O O P O O O O Zr O P", "tags": "111000111110010001101110010110011100010110000011001010110000011100100001212122111212211222111112212121112212111121222211221111222212112222221121111111111111111111111111111", "positions_angstrom": [[3.598, 3.498, 12.144], [4.38, 4.616, 11.239], [6.609, 7.119, 9.05], [1.159, 3.825, 5.93], [6.919, 7.622, 5.945], [6.469, 1.469, 6.167], [10.196, 4.149, 9.866], [9.264, 3.566, 11.055], [0.398, 8.001, 14.422], [7.43, 0.42, 13.112], [3.822, 8.767, 11.217], [8.874, 3.632, 6.255], [10.361, 4.846, 8.43], [7.931, 2.901, 15.229], [3.841, 4.795, 5.733], [1.033, 4.197, 7.516], [7.846, 0.888, 6.844], [8.325, 0.936, 9.922], [3.348, 9.972, 10.234], [4.77, 3.497, 5.334], [7.068, 5.45, 11.368], [9.909, 0.69, 10.097], [1.285, 5.808, 15.645], [8.081, 8.376, 6.829], [1.217, 0.791, 8.166], [8.466, 4.765, 11.813], [1.856, 8.238, 7.347], [4.806, 0.762, 14.71], [0.589, 10.4, 9.347], [8.982, 2.022, 6.548], [10.392, 9.069, 8.799], [5.953, 4.281, 11.418], [5.776, 7.97, 10.078], [6.495, 6.704, 12.227], [2.26, 1.358, 7.064], [3.602, 4.779, 7.333], [3.718, 9.927, 8.557], [0.526, 2.345, 13.401], [2.317, 4.683, 5.141], [8.19, 2.45, 10.506], [3.426, 1.878, 12.231], [7.567, 8.204, 8.388], [1.594, 2.268, 5.915], [10.159, 4.002, 5.303], [4.715, 6.122, 5.412], [6.066, 3.047, 6.218], [4.162, 6.224, 11.515], [6.136, 0.941, 15.527], [0.318, 7.854, 7.823], [0.245, 6.421, 8.596], [1.728, 9.942, 10.367], [8.157, 9.908, 6.288], [1.958, 1.729, 12.95], [4.162, 3.597, 8.275], [10.291, 2.955, 12.124], [5.126, 7.686, 11.514], [7.372, 3.883, 5.693], [3.384, 2.216, 7.876], [7.768, 0.681, 8.43], [3.17, 9.232, 7.18], [5.41, 7.195, 6.422], [3.959, 4.144, 9.751], [7.338, 5.906, 9.819], [1.235, 7.468, 15.666], [5.585, 6.609, 7.937], [2.811, 0.039, 6.287], [3.663, 0.989, 10.878], [9.612, 7.793, 6.702], [8.996, 4.578, 7.578], [4.389, 8.449, 6.49], [5.712, 3.369, 7.789], [4.588, 1.282, 13.231], [3.725, -0.476, 24.122], [6.346, 4.915, 20.68], [5.197, -0.475, 22.737], [2.728, -0.389, 20.43], [2.432, 8.282, 24.494], [7.718, 6.523, 22.543], [4.226, -0.458, 19.046], [6.59, 8.187, 20.859], [8.332, 3.173, 17.024], [7.721, 3.024, 22.544], [9.336, 9.743, 18.695], [3.725, 3.024, 24.125], [6.309, 4.777, 23.029], [4.605, 6.113, 19.21], [0.264, 4.712, 19.131], [5.192, 6.526, 22.735], [-0.374, 1.274, 24.545], [-0.374, 8.276, 24.548], [5.401, 1.271, 19.172], [1.341, 10.016, 18.986], [-0.136, 1.008, 18.465], [6.639, 1.326, 20.903], [9.002, 4.782, 20.481], [2.472, -0.475, 22.537], [4.873, 8.273, 24.55], [1.368, 8.245, 20.86], [8.977, 3.024, 24.126], [3.838, 4.82, 21.074], [1.059, 4.779, 23.023], [1.392, 6.455, 18.977], [8.096, 7.06, 16.221], [1.433, 1.354, 20.863], [1.062, 1.276, 23.022], [-0.059, 6.528, 22.732], [7.073, 7.177, 18.585], [6.312, 1.274, 23.03], [3.946, 1.361, 20.63], [9.119, 1.27, 16.958], [5.338, 8.397, 19.107], [8.027, 6.572, 20.45], [5.197, 3.026, 22.738], [7.078, 2.484, 18.649], [1.061, 8.277, 23.021], [-0.054, -0.474, 22.732], [-0.376, 4.776, 24.548], [4.87, 4.776, 24.551], [2.856, 7.817, 15.534], [2.676, 2.949, 20.46], [8.975, 6.525, 24.125], [7.723, -0.482, 22.545], [9.198, 1.102, 20.39], [9.64, 2.982, 18.854], [3.845, 8.202, 20.513], [8.07, 9.907, 20.346], [2.47, 3.027, 22.541], [8.98, -0.478, 24.124], [7.684, 4.777, 24.499], [7.686, 1.277, 24.5], [0.25, 8.293, 18.966], [2.43, 4.781, 24.494], [9.214, 8.11, 20.559], [6.634, -0.459, 18.969], [6.311, 8.275, 23.028], [2.466, 6.534, 22.539], [-0.055, 3.027, 22.733], [2.434, 1.278, 24.494], [3.722, 6.527, 24.123], [4.874, 1.274, 24.551], [2.666, 6.588, 20.5], [4.768, 8.271, 17.058], [7.684, 8.274, 24.501], [8.14, 2.798, 20.351], [4.721, 3.499, 19.309], [10.106, 4.317, 16.642], [1.411, 1.384, 17.024], [1.271, 4.766, 20.93], [2.918, 9.956, 16.802], [7.489, 10.281, 10.765], [9.57, 5.606, 14.491], [10.105, 1.287, 14.16], [7.308, 9.71, 12.199], [0.11, 4.832, 15.244], [3.417, 1.43, 15.424], [7.461, 4.997, 17.56], [8.275, 0.882, 14.912], [8.512, 9.393, 15.206], [2.86, 1.072, 16.806], [3.811, 8.89, 16.067], [0.756, 3.665, 14.472], [8.433, 8.69, 12.507], [3.809, 1.66, 17.819], [4.952, 4.832, 19.983], [4.435, 9.595, 14.866], [9.304, 6.441, 18.442], [0.677, 8.071, 17.03], [1.728, 3.445, 18.824], [8.932, 7.804, 14.291], [5.937, 9.065, 12.395], [7.981, 6.419, 17.543]]}, "run_times": ["melt and quench of 2 cells with the learned potential PET-MAD, 64 runs (171 atoms): 2,041 to 5,690 s each on 4 vCPUs (AMD EPYC, Intel Xeon).", "r²SCAN relaxation, 128 runs (171 atoms): 149 to 889 s each on 16 vCPUs (AMD EPYC, Intel Xeon).", "HSE06 single point, 4 runs (171 atoms): 454 to 640 s each on 16 vCPUs (AMD EPYC, Intel Xeon)."]}